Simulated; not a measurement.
{"formula": "Ca4SiN4", "space_group": "P2_1/c", "property": "point defect", "of": {"defect": "C on N's site", "site": ["N", "4e", 0.3984, 0.5306, 0.6047]}, "method": {"name": "r²SCAN supercell at one k-point, searched from several starting structures in PBEsol, corrected for its size, and set against HSE06's band edges", "program": "VASP 6.6.1, with our DFT code for the band edges and the permittivity, and pydefect 0.10.1 for the correction", "known_error": "Twenty-four acceptors' levels were 0.26 eV from measured ones on average, and mostly too deep; formation energies were 0.5 eV off for Schottky and Frenkel pairs, nearly all in halides, and a like calculation of neutral oxygen vacancies was 0.8 eV off."}, "notes": ["N₂ is taken as no richer than at 1000 K and 1 bar, and all else is at 0 K.", "The remaining notes are on the crystal's structure and ground state.", "The gap in r²SCAN is typically 20 to 30% too narrow, by our tests."], "caution": "Some of these results are doubtful; see the notes after them.", "structure": {"cell": {"a": 9.138, "b": 5.958, "c": 10.952, "beta": 116.29}, "sites": [["Ca", "4e", 0.0459, 0.0805, 0.3787], ["Ca", "4e", 0.149, 0.0776, 0.154], ["Ca", "4e", 0.3548, 0.6514, 0.2317], ["Ca", "4e", 0.4194, 0.244, 0.4563], ["Si", "4e", 0.233, 0.6464, 0.4516], ["N", "4e", 0.0941, 0.7458, 0.5114], ["N", "4e", 0.1626, 0.0684, 0.8256], ["N", "4e", 0.3001, 0.621, 0.8885], ["N", "4e", 0.3984, 0.5306, 0.6047]], "relaxed_in": "r²SCAN", "starting_structure": "a measured one from the Crystallography Open Database"}, "values": {"host_band_gap_eV": 2.46, "stable_charges": [3, 2, 0, -1], "further_charges_may_be_stable": true, "transition_levels": [{"charges": "+3/+2", "above_valence_band_eV": 0.12, "below_conduction_band_eV": 2.35}, {"charges": "+2/0", "above_valence_band_eV": 0.66, "below_conduction_band_eV": 1.8}, {"charges": "0/-1", "above_valence_band_eV": 1.7, "below_conduction_band_eV": 0.76}], "formation_energy_with_fermi_level_at_valence_band_top_eV": {"+3": 0.33, "+2": 0.45, "+1": 1.21, "0": 1.78, "-1": 3.48}, "formation_energy_with_fermi_level_in_mid_gap_eV": 1.78, "growth_for_these_energies": {"favours_the_defect": "most", "chemical_potentials_from_elements_at_0_K_eV": {"C": -0.3, "N": -2.18}, "in_equilibrium_with": ["solid Ca₅Si₂N₆ from the Materials Project", "solid Ca₂C₃ from our own calculations", "solid Ca₂N from the Materials Project"]}, "unpaired_electrons": {"+3": 0, "+2": 1, "0": 1, "-1": 0}, "capture_of_a_carrier": {"charge_before": -1, "captures": "hole", "zero_phonon_line_eV": 1.7, "relaxation_energy_eV": 0.55, "mean_phonon_energy_meV": 61, "huang_rhys_factor": 9.1, "classical_barrier_to_nonradiative_capture_eV": 0.61, "emission_peak_if_radiative_eV": 1.15, "emission_width_at_300_K_eV": 0.47}}, "ground_state": {"method": "r²SCAN", "program": "our DFT code", "energy_above_hull_meV_per_atom": 0, "magnetic_order": "none"}, "notes_on_the_results": {"notes": ["Charges from +3 to −1 were calculated, in a supercell of 72 atoms whose images lie 10.9 Å apart. There, at one mean-value k-point, away from Γ, VASP relaxed 17 defect structures with PBEsol, and then, with r²SCAN, the best at each charge that the defect held. A relaxation stops, often at its first step in the second functional, once it is predicted to gain under 4 meV more in the first or 8 meV in the second, and that gain is counted. One that runs out of steps may have up to 50 meV left. The size correction (after Kumagai and Oba) uses a static permittivity of 13.2 to 17.7 by axis. Of three sites it is on the one that is lowest at a charge of −1, by 0.14 and 0.48 eV in PBEsol. Its other charges were started only there, and on another site its levels may differ. Of the four sites that N has, only three were calculated.", "Aligned by the mean electrostatic potential, HSE06's valence-band top lies 0.52 eV below r²SCAN's, and its conduction-band bottom 0.11 eV above r²SCAN's, whose gap is 1.84 eV with the supercell's settings. Unless it is said below, a deep level stays put while those edges move, so its depth changes by that edge's shift.", "The level (+2/0) takes more than one electron at once, but there the charge +1 lies 0.10 eV higher, so near that a negative U isn't shown.", "At a charge of −1, it has 1 Si at 1.91 Å and 5 Ca at 2.40 to 2.59 Å, where N had 1 Si at 1.82 Å and 5 Ca at 2.42 to 2.64 Å. At a charge of 0, with one unpaired electron and 62% of the atoms' spin on one C, it has 1 Si at 1.94 Å and 5 Ca at 2.48 to 2.65 Å, where N had 1 Si at 1.82 Å and 5 Ca at 2.42 to 2.64 Å. At a charge of +2, with one unpaired electron and 74% of the atoms' spin on one C and one N, it has 1 N at 1.48 Å, 1 Si at 1.87 Å and 2 Ca at 2.51 to 2.61 Å, where N had 1 Si at 1.82 Å and 5 Ca at 2.42 to 2.64 Å (of which 3 Ca are now 2.72 to 2.94 Å away), and lies 0.5 Å off the site, and one N atom has moved 0.8 Å towards the defect's site. At a charge of +3, it has 1 N at 1.35 Å, 1 Si at 1.89 Å and 2 Ca at 2.57 to 2.73 Å, where N had 1 Si at 1.82 Å and 5 Ca at 2.42 to 2.64 Å (of which 3 Ca are now 2.78 to 3.03 Å away), and lies 0.5 Å off the site, and one N atom has moved 1.0 Å towards the defect's site.", "At a charge of −1 the defect can capture a hole from the valence-band top, which frees 1.70 eV. The atoms then move, by 1.3 amu^½ Å in mass-weighted distance, and give 0.55 eV to phonons, so the emission peaks at 1.15 eV. Of that relaxation, 0.24 eV is the correction for the cell's size, mostly for the ions' polarisation beyond it. The motion and its forces are only those within the cell. By the forces that set off that motion, the phonons' mean energy is 61 meV, and so the Huang–Rhys factor is 9.1. That makes the band 0.43 eV wide at half its height in the cold, and 0.47 eV at 300 K. The two states' parabolas cross 0.61 eV up, which is the classical barrier to capture without light. Any error in HSE06's gap passes into these energies. Stiff modes rule the phonons' mean energy, so the Huang–Rhys factor is a lower bound. The hole is taken from its band's edge, though by this method it first traps itself in this crystal, by 0.31 eV, which would lower the zero-phonon line by as much. In our tests in GaN, this method's emission peaks were 0.15 to 0.9 eV too low.", "That near the valence-band top, and at so high a charge, (+3/+2) may not lie in the gap at all, given the error of the correction for the cell's size.", "The level (+3/+2) lies inside r²SCAN's own valence band, and would leave the gap if it moved with that edge to HSE06's. By this method, the last hole at a charge of +3 is bound hardly more deeply, if at all, than one that traps itself in the perfect crystal, which gains 0.31 eV with its self-interaction avoided. So it may belong or pass to the host, and that charge may not be stable. Only the nearest neighbours are listed, so longer bonds may be left out. HSE06 often makes so wide a gap too narrow, by a few tenths of an eV or, in the widest, by over 2 eV, so levels may lie further from one edge or both than is given, and one just inside the true gap may be missed. The edges' error also passes into the formation energies of charged states, and of those with a shallow or localised carrier.", "The remaining notes are on the crystal's structure and ground state.", "Learned potentials relaxed some other structures of this formula and put them higher, and DFT didn't calculate them, so one may still be lower."]}, "run_times": {"this_property": ["Our DFT code, r²SCAN single point (36 atoms, 24 k-points): 13 s on 4 vCPUs (Intel Xeon 6975P-C).", "Our DFT code, HSE06 single point (36 atoms, 24 k-points): 2.1 min on 32 vCPUs (AMD EPYC).", "Our DFT code, r²SCAN single point with band energies (36 atoms, 50 k-points, bands at 4 k-points): 9 s on 16 vCPUs (AMD EPYC).", "Our DFT code, r²SCAN DFPT Γ-point phonons, permittivity and Born charges with their ground state (36 atoms, 36 k-points, further k-points of its own for the field's response): 1.9 min on 16 vCPUs (AMD EPYC).", "pydefect, finite-size charge corrections, 19 runs: 2 to 3 s each on 4 vCPUs (Intel Xeon), summing to 42 s.", "Its runs, timed or not, include those on the perfect crystal, and any on an element, but not those behind its hull of competing phases."]}}